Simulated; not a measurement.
{"formula": "ScInF6", "space_group": "R-3", "property": "phonon spectrum", "method": {"name": "harmonic phonons by finite displacements in r²SCAN", "program": "The DFT code for the forces and phonopy 4.13 for the interpolation, with our own scripts for the force constants and sums", "known_error": "In our tests of r²SCAN on insulators without moments, the highest optical frequency at Γ, without any longitudinal shift, was typically 1.3% from the measured one (91 crystals) and the entropy at 298 K 1.2% (62), with nine in ten within about 6 and 4%, but one soft polar mode was 30% too low."}, "notes": ["The force constants are from frozen waves at 4 distinct wavevectors, on a superlattice that is at least 10 Å across.", "The LO–TO splitting is from Born charges and ε∞ found by perturbation theory with r²SCAN.", "The optical frequencies at Γ are without the shift of the longitudinal modes.", "The sums over the modes are given whether or not the crystal survives to each temperature, and leave out anharmonicity and thermal expansion.", "An instability between the calculated wavevectors could be missed, as could a weak one to a uniform strain.", "The Debye temperature is that of a Debye spectrum with the same mean frequency, and can lie far from the usual one, which rests on the sound waves.", "The dispersion's lines are in the reciprocal axes of the conventional cell, and run from Γ up to the wave that doubles the primitive cell. A point with * is interpolated, which is least sure for the lowest branches, and can make a real mode imaginary. At ζ = 0 the longitudinal modes have their shift for that direction.", "Wavevectors q are in the reciprocal axes of the conventional cell.", "The remaining notes are on the crystal's structure and ground state.", "The gap of a halide in r²SCAN is typically 25 to 35% too narrow, by our tests."], "values": {"has_imaginary_modes": false, "highest_frequency_cm-1": 644, "optical_frequencies_at_gamma_cm-1": [93, 93, 132, 132, 151, 176, 176, 177, 181, 233, 260, 260, 342, 342, 348, 440, 440, 500, 502, 502, 618], "highest_longitudinal_frequency_at_gamma_cm-1": 644, "frequencies_at_zone_boundary_cm-1": {"q = (0, 1/2, 1)": [49, 51, 80, 104, 129, 132, 144, 148, 168, 169, 188, 200, 201, 215, 264, 360, 364, 400, 441, 501, 502, 504, 561, 594], "q = (1/2, 0, 1/2)": [73, 83, 92, 108, 119, 121, 139, 164, 179, 184, 206, 212, 240, 256, 291, 298, 309, 347, 451, 453, 494, 496, 611, 634], "q = (0, 0, 3/2)": [92, 92, 98, 98, 110, 129, 160, 160, 180, 180, 195, 203, 259, 259, 269, 307, 307, 339, 452, 452, 496, 496, 615, 644]}, "dispersion_cm-1": {"(ζ, 0, 0)": {"ζ = 0": [0, 0, 0, 93, 93, 132, 136, 151, 176, 177, 181, 217, 233, 260, 260, 342, 348, 361, 440, 440, 500, 502, 618, 634], "ζ = 3/8*": [61, 68, 85, 107, 117, 125, 132, 154, 173, 182, 202, 220, 221, 252, 269, 315, 337, 357, 447, 459, 495, 499, 609, 627], "ζ = 3/4*": [59, 80, 94, 110, 118, 129, 144, 163, 170, 179, 190, 205, 238, 251, 269, 309, 332, 368, 452, 458, 491, 506, 606, 626], "ζ = 9/8*": [68, 72, 92, 109, 109, 136, 149, 151, 178, 179, 185, 211, 246, 255, 258, 318, 335, 348, 447, 458, 495, 500, 611, 636], "ζ = 3/2": [49, 51, 80, 104, 129, 132, 144, 148, 168, 169, 188, 200, 201, 215, 264, 360, 364, 400, 441, 501, 502, 504, 561, 594]}, "(ζ, ζ, 0)": {"ζ = 0": [0, 0, 0, 93, 93, 132, 136, 151, 176, 177, 181, 217, 233, 260, 260, 342, 348, 361, 440, 440, 500, 502, 618, 634], "ζ = 1/6*": [43, 63, 68, 100, 109, 129, 137, 158, 168, 177, 194, 224, 225, 257, 271, 314, 333, 366, 448, 450, 496, 501, 613, 629], "ζ = 1/4*": [60, 80, 88, 106, 115, 128, 137, 151, 169, 183, 203, 214, 224, 256, 267, 301, 337, 374, 451, 457, 495, 501, 605, 621], "ζ = 1/3*": [72, 80, 89, 103, 124, 130, 139, 146, 169, 184, 195, 202, 222, 241, 257, 321, 353, 383, 449, 470, 497, 502, 595, 607], "ζ = 1/2": [49, 51, 80, 104, 129, 132, 144, 148, 168, 169, 188, 200, 201, 215, 264, 360, 364, 400, 441, 501, 502, 504, 561, 594]}, "(0, 0, ζ)": {"ζ = 0": [0, 0, 0, 93, 93, 132, 132, 158, 176, 176, 177, 233, 233, 260, 260, 342, 342, 352, 440, 440, 502, 502, 618, 644], "ζ = 3/8*": [30, 30, 39, 97, 97, 134, 134, 155, 177, 178, 178, 229, 241, 259, 259, 337, 337, 350, 442, 442, 501, 501, 618, 644], "ζ = 3/4*": [57, 57, 72, 104, 104, 140, 140, 148, 180, 182, 182, 222, 252, 257, 257, 325, 325, 346, 446, 446, 499, 499, 617, 644], "ζ = 9/8*": [78, 78, 98, 105, 105, 137, 152, 152, 183, 183, 187, 212, 258, 258, 264, 313, 313, 341, 450, 450, 497, 497, 615, 644], "ζ = 3/2": [92, 92, 98, 98, 110, 129, 160, 160, 180, 180, 195, 203, 259, 259, 269, 307, 307, 339, 452, 452, 496, 496, 615, 644]}}, "density_of_states": {"bin_width_cm-1": 40, "percent_of_modes": [1, 7, 12, 13, 14, 9, 7, 2, 7, 4, 0, 8, 9, 0, 2, 6, 0]}, "mean_frequency_cm-1": 271, "mean_frequency_by_element_cm-1": {"Sc": 313, "In": 186, "F": 279}, "debye_temperature_of_the_mean_frequency_K": 521, "widest_gap_cm-1": 55, "branch_groups": [{"branches": 15, "range_cm-1": [0, 291], "kinetic_energy_percent": {"F": 78, "In": 16}}, {"branches": 3, "range_cm-1": [298, 400], "kinetic_energy_percent": {"Sc": 46, "F": 38, "In": 16}}, {"branches": 4, "range_cm-1": [440, 506], "kinetic_energy_percent": {"F": 85, "Sc": 12}}, {"branches": 2, "range_cm-1": [561, 644], "kinetic_energy_percent": {"F": 89}}], "zero_point_energy_meV_per_atom": 50.5, "vibrational_free_energy_meV_per_atom": {"50 K": 50, "100 K": 48, "200 K": 34, "298 K": 12, "600 K": -95, "1000 K": -295}, "vibrational_entropy_J_per_K_mol_atoms": {"50 K": 2.3, "100 K": 7.7, "200 K": 17.8, "298 K": 25.6, "600 K": 41.5, "1000 K": 53.8}, "isochoric_heat_capacity_J_per_K_mol_atoms": {"50 K": 4.8, "100 K": 11.1, "200 K": 18.0, "298 K": 21.0, "600 K": 23.8, "1000 K": 24.5}, "isochoric_specific_heat_at_298_K_J_per_g_K": 0.615, "mean_on_site_force_constant_N_per_m": {"Sc": 316, "In": 350, "F": 120}, "rms_displacement_along_one_axis_at_298_K_Å": {"Sc": 0.088, "In": 0.087, "F": 0.132}, "rms_displacement_along_one_axis_at_0_K_Å": {"Sc": 0.043, "In": 0.036, "F": 0.069}, "rms_displacement_by_axis_at_298_K_Å": {"Sc": {"c": 0.085, "perpendicular to c": 0.089}, "In": {"c": 0.084, "perpendicular to c": 0.088}, "F": {"c": 0.136, "perpendicular to c": 0.13}}}, "structure": {"cell": {"a": 5.452, "c": 14.249}, "sites": [["Sc", "3a", 0, 0, 0], ["In", "3b", 0, 0, 0.5], ["F", "18f", 0.0052, 0.4027, 0.7487]], "relaxed_in": "r²SCAN", "starting_structure": "a calculated one, made by putting other elements into a structure from the Materials Project or the Crystallography Open Database and relaxing it with the learned potential PET-OMat"}, "ground_state": {"method": "r²SCAN", "program": "dft", "energy_above_hull_meV_per_atom": 1, "magnetic_order": "none"}, "notes_on_the_results": {"notes": ["The zone's boundary is listed only where a wave doubles the cell. The softest mode there has 50% of its kinetic energy on In, 33% on F and 17% on Sc."]}, "run_times": {"this_property": ["r²SCAN single point, 43 runs: from 8 s (8 atoms, 128 k-points) to 26 s (16 atoms, 64 k-points) on 4 vCPUs (AMD EPYC), summing to 14 min.", "r²SCAN DFPT permittivity and Born charges with their ground state (8 atoms, 98 k-points, further k-points of its own for the field's response): 4 s on 16 vCPUs (AMD EPYC).", "phonopy, phonon spectrum and thermal properties from given force constants (8 atoms): 3 s on 4 vCPUs (AMD EPYC).", "phonopy, phonon density of states from given force constants (8 atoms): 2 s on 4 vCPUs (AMD EPYC).", "phonopy, phonon dispersion from given force constants (8 atoms): 2 s on 4 vCPUs (AMD EPYC).", "Together these used 57 vCPU-minutes."]}}